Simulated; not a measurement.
{"material": "amorphous SiO₂/largely crystalline HfO₂ with an oxide layer of 75% Ba and 25% Gd", "family": "dipole layers between amorphous silica and largely crystalline hafnia", "design": {"dopant": "Gd", "codopant": "Ba", "share": 75}, "added_cations_1e14_per_cm2": {"Ba": 5.44, "Gd": 1.81}, "method": "Learned potentials made this structure. NEP89 quenched the two films, and PET-MAD relaxed them, and then, with every mass set to 25 u, melted the middle of the stack at 5000 K, held it at 3200 K for 4.5 ps, cooled it to 1400 K in 9 ps and then to 100 K, and relaxed it. r²SCAN in VASP at 420 eV (PAW, Γ point, dipole correction) then relaxed it for up to 12 steps, towards 0.12 eV/Å. Atoms tagged 0 stayed where the potentials put them, and those tagged 2 moved as one body. A threshold shift is the vacuum step of a blank, which is the same stack with a layer of HfO₂, less this stack's. The learned potential is poor for open 4f shells, so it melted Y in place of Gd, and only the DFT relaxation tells the two apart. There Gd is trivalent, with its 4f electrons held in the core, so their levels are left out of the gap. Our DFT code has no PAW file of Eu, Gd or Yb with 4f in the core, so VASP calculated these cells. The undoped ones are our DFT code's.", "check_against_measurements": {"summary": "This method missed its check against measured shifts twice. At first, against the stack with no layer, only three of La, Al, Y, Mg and Sc had the right sign, where four were asked. The blank was brought in after that, and Ti, Ta, Sr and three lanthanides were tried, the last with Y standing in for them in the melt. Differences between layers were then 0.32 V off (root mean square), where 0.25 was allowed and predicting no change gives 0.44. Against the blank, ten of the 11 shifts were too negative, and two of the three measured as positive weren't reproduced. The most negative shift was about twice the largest reported for it, and for the four new elements with negative measured shifts, differences were no better than predicting none. So the check supports a large change's direction, and not its size. Most measured doses are unknown, and two values are inferred from abstracts. The other elements, and the gap, thickness and energy, are unchecked.", "properties": {"threshold shift": {"bar": "missed, with differences between layers 0.32 V off, where 0.25 was allowed and predicting no change gives 0.44, and two of three measured positive shifts not reproduced", "least_change_taken_as_resolved": "0.75 V"}}}, "limits": "There is no silicon channel, gate metal or fixed charge, and the layer was put at the interface by hand. The potentials have no explicit long-range electrostatics. PET-MAD's energies favour large dipoles more than r²SCAN's do, so it probably exaggerates differences between layers. The slab's free faces can set its gap. The melt's height is fixed by an assumed volume for each oxide, which the added thickness mostly repeats.", "zero_of_the_shifts": "The blank only adds HfO₂ to HfO₂, which should shift nothing, yet its vacuum step lies 0.26 ± 0.05 V from that of the stack with no layer, for an unknown cause. So the zero of these shifts is unsure by about that much, and those from the blank were mostly more negative than the measured ones.", "cells": 126, "threshold_shift_V": {"mean": -1.005, "standard_error": 0.079}, "added_thickness_angstrom": {"mean": 3.059, "standard_error": 0.023}, "slab_gap_r2SCAN_plus_HSE06_opening_eV": {"mean": 4.658, "standard_error": 0.044}, "energy_per_cation_from_crystalline_oxide_eV": {"mean": -1.145, "standard_error": 0.028}, "single_cells_shifts_V": [-1.23, -1.54, -2.0, -2.22, -1.94, 0.15, -0.04, -1.95, -0.18, -0.61, -0.1, -1.64, -1.68, -0.01, -0.44, -0.6, -1.51, -2.21, 0.22, 0.64, -1.69, -0.18, -0.79, -0.86, -0.15, -0.51, -1.12, -3.23, -1.12, -0.64, -1.5, -1.07, 0.58, 1.83, 0.17, -2.81, -2.4, -1.77, -2.44, 0.15, 0.0, -0.41, -1.02, -1.22, 0.29, -1.47, -0.28, -0.13, -1.87, -1.7, -1.36, -1.39, -1.53, -1.3, -0.42, -1.4, -1.41, -2.93, -0.11, -1.29, -0.33, 0.81, -0.84, -1.55, -1.02, -0.5, -2.13, -1.96, 0.11, -1.48, -0.99, -1.8, -1.16, -1.75, -2.2, -2.44, -1.76, -2.05, -0.31, 0.06, -0.88, -1.42, -0.48, -1.79, -0.98, -1.02, -2.11, -0.74, -0.45, -1.97, -0.27, -0.14, -1.7, -2.01, -1.64, 0.27, -1.1, 0.08, -1.84, -0.78, 0.66, -0.79, 0.39, -1.68, -1.29, -0.42, -1.11, -1.3, -1.38, -1.32, 0.21, -1.74, -1.66, -0.47, -0.93, -1.16, -1.74, -2.05, -0.67, 0.19, -0.33, -0.71, -0.6, -2.43, -0.39, -0.26], "report": "Means over 126 cells, each ± its standard error. Learned potentials melted, quenched and relaxed them, and r²SCAN relaxed their middles further.\nLeft out: 2 because an atom of the melt reached an outer face.\nThreshold shift from the blank: −1.00 ± 0.08 V. Single cells scatter by 0.89 V, with quartiles of −1.69, −1.08 and −0.33 V.\nThat is a dipole of −0.37 ± 0.03 D for each added cation, counted positive where the hafnia's side is positive.\nFrom the stack with no layer, the shift would be −0.74 ± 0.09 V. The check against measurements didn't settle which zero is better.\nFormal ionic charges on the same atoms, with no electronic screening, would give −0.75 ± 0.34 V from the blank.\nNo measured shift was compared for Ba.\nMeasured with Gd alone, in other stacks: about −0.35 V from a cap of unknown dose, though +0.11 V without the gate's silicon overlayer (Caraveo-Frescas et al., Applied Physics Letters, 2012).\nBa: effective coordination number 5.4, with Ba–O bonds of 2.70 Å. Of its oxygens, 54% also bind Si and 52% Hf. Its depths have a standard deviation of 2.2 Å.\nGd: effective coordination number 5.1, with Gd–O bonds of 2.27 Å. Of its oxygens, 42% also bind Si and 59% Hf. Its depths have a standard deviation of 2.1 Å.\nAgainst the stack with no layer, Si–O–Si bridges change by −1.4 ± 0.2 a cell, and oxygens on just one Si by +3.0 ± 0.4. Against the blank, whose HfO₂ itself opens about two bridges, they change by +0.6 ± 0.2 and −1.1 ± 0.4.\nThickness added to the stack with no layer: +3.06 ± 0.02 Å. The melt was held 3.05 Å taller, by an assumed 42.1 Å³ for each added cation with its oxygen, so this thickness mostly repeats an input.\nGap of the whole slab: 4.66 ± 0.04 eV, against 5.09 in the blank. It is r²SCAN's mean of 3.70 eV, plus the 0.96 eV that HSE06 adds in 4 of the cells.\nIn r²SCAN the highest filled state lies 93% on O, with 23% in the two unmelted outer layers. In r²SCAN the lowest empty state lies 42% on Hf, 34% on O, 14% on Si, 6% on Ba, 5% on Gd, with 57% in the two unmelted outer layers. A state's shares are of its weight inside VASP's PAW spheres, and another division would give other shares.\nEnergy to take in a cation from BaO (space group 225, relaxed in r²SCAN in VASP) and Gd₂O₃ (space group 206, relaxed in r²SCAN in VASP): −1.14 ± 0.03 eV. It includes what the fast quench leaves in the glass.\nThe learned potential is poor for open 4f shells, so it melted Y in place of Gd, and only the DFT relaxation tells the two apart. The undoped ones are our DFT code's.\nr²SCAN's root mean square force on the melted atoms was 0.30 eV/Å before it relaxed them. The largest force left in a cell has a median of 0.18 eV/Å, and is at most 1.27.", "run_times": ["melt and quench of 2 cells with the learned potential PET-MAD, 64 runs (161 atoms): 1,948 to 7,378 s each on 4 vCPUs (AMD EPYC, Intel Xeon).", "r²SCAN relaxation in VASP, 126 runs (161 atoms): 1,208 to 7,001 s each on 16 vCPUs (AMD EPYC, Intel Xeon).", "HSE06 single point in VASP, 4 runs (161 atoms): 1,937 to 2,268 s each on 16 vCPUs (AMD EPYC)."]}